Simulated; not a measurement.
{"formula": "GaTeCl", "space_group": "Pnnm", "property": "point defect", "of": {"defect": "O on Cl's site"}, "method": {"name": "r²SCAN+rVV10 supercell at one k-point, searched from several starting structures in PBEsol, corrected for its size, and set against HSE06's band edges", "program": "VASP 6.6.1, with our DFT code for the band edges and the permittivity, and pydefect 0.10.1 for the correction", "known_error": "Twenty-four acceptors' levels were 0.26 eV from measured ones on average, and mostly too deep; formation energies were 0.5 eV off for Schottky and Frenkel pairs, nearly all in halides, and a like calculation of neutral oxygen vacancies was 0.8 eV off."}, "notes": ["Charges from +3 to −1 were calculated, in a supercell of 48 atoms whose images lie 10.0 Å apart. There, at one mean-value k-point, away from Γ, VASP relaxed 17 defect structures with PBEsol, and then, with r²SCAN+rVV10, the best at each charge that the defect held. A relaxation stops, often at its first step in the second functional, once it is predicted to gain under 4 meV more in the first or 8 meV in the second, and that gain is counted. One that runs out of steps may have up to 50 meV left. The size correction (after Kumagai and Oba) uses a static permittivity of 5.5 to 11.6 by axis.", "Only the nearest neighbours are listed, so longer bonds may be left out.", "The remaining notes are on the crystal's structure and ground state.", "The gap in r²SCAN+rVV10 is typically 20 to 30% too narrow, by our tests.", "With spin–orbit coupling a gap in r²SCAN+rVV10 is usually too narrow, so it needn't be nearer the real one than the gap without."], "caution": "Some of these results are doubtful; see the notes after them.", "values": {"stable_charges": null, "transition_levels": null, "formation_energy_with_fermi_level_at_valence_band_top_eV": null, "formation_energy_with_fermi_level_in_mid_gap_eV": null}, "structure": {"cell": {"a": 5.847, "b": 14.401, "c": 4.086}, "sites": [["Ga", "4g", 0.0168, 0.1875, 0], ["Te", "4g", 0.2417, 0.3455, 0], ["Cl", "4g", 0.2622, 0.0727, 0]], "relaxed_in": "r²SCAN+rVV10", "starting_structure": "a measured one from the Crystallography Open Database"}, "ground_state": {"method": "r²SCAN+rVV10", "program": "our DFT code", "energy_above_hull_meV_per_atom": 0, "magnetic_order": "none"}, "notes_on_the_results": {"notes": ["The band edges are HSE06's, by our DFT code, 3.0 eV apart. Aligned by the mean electrostatic potential, HSE06's valence-band top lies 0.25 eV below r²SCAN+rVV10's, and its conduction-band bottom 0.26 eV above r²SCAN+rVV10's, whose gap is 2.52 eV with the supercell's settings. These values leave out spin–orbit coupling, which narrows the ground state's gap by 0.16 eV. Unless it is said below, a deep level stays put while those edges move, so its depth changes by that edge's shift.", "The defect's levels aren't settled, since at a charge of +3 and +1 the whole cell rearranged. Started from the same rearrangement, the perfect supercell gains nothing that matters in PBEsol, so the rearrangement is the defect's own, and reaches too far for this cell.", "The study goes on without counting those runs of the defect, so none of the numbers below is settled. As the Fermi level rises through the gap, the defect's charge goes from +2 to 0, then −1. (+2/0) isn't settled: at a charge of +1, a state that holds its electron may be missing. (0/−1) lies 1.55 eV above the valence-band top and 1.48 eV below the conduction-band bottom: its hole traps itself on a single O (one with 1 Ga neighbour). That comes from the closed shell's own orbital, counted from the band edge, which avoids the self-interaction that spreads such a carrier. This level moves with that edge, so HSE06's shift is no part of its depth. A missing state could only deepen the acceptor level.", "At a charge of −1, it has 1 Ga at 1.76 Å, where Cl had 1 Ga at 2.19 Å, and lies 0.9 Å off the site. At a charge of +2, with one unpaired electron and 57% of the atoms' spin on one Te, it has 1 Ga at 1.86 Å and 1 Te at 1.91 Å, where Cl had 1 Ga at 2.19 Å, and lies 0.6 Å off the site, and one Cl atom has moved 2.6 Å towards the defect's site. At a charge of 0 the defect has the trapped hole. 70% of its orbital is on one O, with 18% on one Te nearby. The O's bond to Ga, of 1.76 Å, lengthens by 0.02 Å.", "Formation energy, not settled: 2.76 eV with the Fermi level in mid-gap (1.55 eV at the valence-band top and 1.28 eV at the conduction-band bottom), under the conditions of growth that favour the defect most, with chemical potentials, counted from the elements at 0 K, of −2.91 eV for O and −1.62 eV for Cl, in equilibrium with elemental Te, solid Ga₂Te₅ from the Materials Project and solid Ga₂O₃ from the Materials Project.", "At a charge of 0 the defect can capture an electron from the conduction-band bottom, which frees 1.48 eV. Its luminescence isn't settled, since its levels aren't, so these numbers are only for information. The atoms then move, by 8.6 amu^½ Å in mass-weighted distance, and give 0.73 eV to phonons, so the emission peaks at 0.75 eV. Of that relaxation, 0.13 eV is the correction for the cell's size, mostly for the ions' polarisation beyond it. The motion and its forces are only those within the cell. By the forces that set off that motion, the phonons' mean energy is 20 meV, and so the Huang–Rhys factor is 36. That makes the band 0.29 eV wide at half its height in the cold, and 0.47 eV at 300 K. The two states' parabolas cross 0.19 eV up, which is the classical barrier to capture without light. Any error in HSE06's gap passes into these energies.", "At a charge of +3 and +1 at least one starting structure didn't settle, or rearranged the whole cell, and is left out.", "These further numbers aren't settled. States at a charge of +3 and +1 aren't counted, since the whole cell rearranged. If they are counted, then by r²SCAN+rVV10's own states, at +3, +2, +1, 0 and −1, without the trapped one, (+3/+2) lies 0.04 eV above the valence-band top, (+2/+1) lies 0.30 eV above the valence-band top and (+1/−1) lies 1.23 eV above the valence-band top.", "The remaining notes are on the crystal's structure and ground state.", "Learned potentials relaxed some other structures of this formula and put them higher, and DFT didn't calculate them, so one may still be lower."]}, "run_times": {"this_property": ["Our DFT code, r²SCAN single point, 2 runs (12 atoms): 10 s (24 k-points) and 18 s (112 k-points) on 4 vCPUs (AMD EPYC).", "Our DFT code, r²SCAN single point with band energies (12 atoms, 24 k-points, bands at 58 k-points): 9 s on 16 vCPUs (AMD EPYC).", "Our DFT code, r²SCAN single point with band energies, 2 runs (12 atoms, 24 k-points): 8 s (bands at 7 k-points) and 17 s (bands at 27 k-points) on 4 vCPUs (AMD EPYC).", "Our DFT code, HSE06 single point with band energies (12 atoms, 24 k-points, bands at 2 k-points): 72 s on 16 vCPUs (AMD EPYC).", "Our DFT code, r²SCAN single point with band energies (12 atoms, 64 k-points, bands at 4 k-points): 17 s on 4 vCPUs (Intel Xeon).", "Our DFT code, r²SCAN DFPT Γ-point phonons, permittivity and Born charges with their ground state (12 atoms, 48 k-points, 210-point k-mesh for the density and further k-points of its own for the field's response): 1.7 min on 16 vCPUs (AMD EPYC).", "pydefect, finite-size charge corrections, 25 runs: 2 to 4 s each on 4 vCPUs (AMD EPYC), summing to 61 s.", "Its runs, timed or not, include those on the perfect crystal, and any on an element, but not those behind its hull of competing phases."]}}